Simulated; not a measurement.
{"formula": "KSrCoCl5", "space_group": "C2/c", "property": "band gap", "method": {"name": "HSE06, without phonons or spin–orbit coupling", "program": "dft", "known_error": "In our tests on 44 magnetic insulators of 3d metals, HSE06 missed the measured gap, mostly an edge of absorption, by 0.7 eV on average, and was usually too wide."}, "notes": ["HSE06's band edges were sought on its k-mesh, at points where the ground state's bands lie at or near their edges, and where its own levels pointed to a narrower gap. So a place that symmetry doesn't fix is usually taken from those bands, and is only rough.", "Excitations within a partly filled d shell can absorb light far below this gap.", "Coordinates of k are in the reciprocal axes of the conventional cell.", "The remaining notes are on the crystal's structure and ground state.", "r²SCAN+U+rVV10 can choose the wrong magnetic order, or give one to a crystal that really has none."], "caution": "The crystal's structure or ground state is in some doubt; see the notes after the results.", "structure": {"cell": {"a": 8.877, "b": 12.066, "c": 9.766, "beta": 111.99}, "sites": [["K", "4e", 0, 0.3569, 0.25], ["Sr", "4a", 0, 0, 0], ["Co", "4e", 0, 0.6825, 0.25], ["Cl", "4e", 0, 0.1081, 0.25], ["Cl", "8f", 0.1338, 0.2088, 0.6419], ["Cl", "8f", 0.1637, 0.429, 0.9366]], "relaxed_in": "r²SCAN+U+rVV10 (U = 2.3 eV on Co)", "starting_structure": "a calculated one from the Alexandria database"}, "values": {"band_gap_eV": 4.76, "gap_type": "direct", "valence_top_at": "near k = (0.25, 1, −0.33)", "conduction_bottom_at": "near k = (0.25, 1, −0.33)", "least_direct_gap_eV": 4.76, "sizes_of_the_largest_moments_within_atomic_spheres_μB": {"Co": 2.61}}, "ground_state": {"method": "r²SCAN+U+rVV10", "program": "dft", "energy_above_hull_meV_per_atom": 73, "band_gap_eV": 3.74, "magnetic_order": "ferromagnetic", "kind_of_order_is_decided_in_this_method": false}, "notes_on_the_results": {"notes": ["Both edges belong to the minority spin.", "The valence bands are as high at a point near k = (0.73, 0.05, −0.52), to within 0.01 eV.", "The conduction bands are as low at a point near k = (0.13, 1, −0.18), to within 0.01 eV.", "The remaining notes are on the crystal's structure and ground state.", "The magnetic order is undecided, since the lowest states are too close to rank with confidence.", "The gap depends on the order: in r²SCAN+U+rVV10 and on the same k-points, another state, with opposed spins and no net moment, has a gap that is 0.09 eV wider."]}, "run_times": {"this_property": ["HSE06 single point with band energies (16 atoms, 12 k-points, bands at 7 k-points, spin-polarised): 47 s on 16 vCPUs (Intel Xeon)."]}}